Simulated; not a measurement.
{"title": "AsH₃(g) + Cl* → AsH₂* + HCl(g), at a surface Al atom on AlAs(110)", "sort": "exchange with a surface group", "process": "epitaxy on AlAs from the vapour, or its doping, pretreatment or contamination", "equation": "AsH₃(g) + Cl* → AsH₂* + HCl(g)", "surface": "AlAs(110): unreconstructed, and the face of cleavage rather than the usual one of growth. It is clean but for the reacting site. The site is two bonded surface atoms (Al and As), of which the first bears Cl and the second H. The step takes place at the first of those two atoms. In the equation, * marks a group on the surface.", "molecules": ["arsine"], "series": [{"series": "exchange with a surface group, as the reaction changes (crystal: AlAs; face: (110); cover of the other sites: none; other atom's group: H; at a surface Al atom)", "what_changes": "the reaction", "here": "AsH₃(g) + Cl* → AsH₂* + HCl(g)"}, {"series": "exchange with a surface group, as the crystal changes (reaction: AsH₃(g) + Cl* → AsH₂* + HCl(g); face: (110); cover of the other sites: none; other atom's group: H)", "what_changes": "the crystal", "here": "AlAs, at a surface Al atom"}], "method": {"slab": "The slab has 5 atomic layers, and was built at the bulk's r²SCAN+rVV10 lattice constants. Its lowest layer is held, as is the underside's ending of H. The top's reconstruction and cover were chosen, and weren't tested against others. For this record DFT relaxed all but the 24 held atoms of the slab's 74 (Al₃₀As₃₀H₁₃Cl), in a periodic cell of 12.02 by 11.33 Å at 90° (1.36 nm²) that is 25 Å high. Any DFT that went into making the slab beforehand, as for its lattice constants, was done in our DFT code, another plane-wave PAW code.", "dft": "Plane-wave PAW DFT in VASP 6.6.1, with a cutoff of 500 eV, a 2×2 mesh of k-points shifted from Γ by 0.5 and 0.5 of a step, Gaussian smearing of 0.02 eV and a dipole correction. Each gas is one molecule in a box, at the same cutoff. The PAW datasets are VASP's Al, As_d, Cl_h and H_GW, whose projectors are applied in real space on slabs. Structures were converged on r²SCAN+rVV10's own forces, to 0.03 eV/Å unless a doubt says otherwise, by our optimiser, in which a learned potential only chooses the next point. Each energy is then a single point from a fresh start, with its total moment held at a whole number. Where a closed shell on a slab had orbitals that polarise easily, or a narrow gap, a start with opposed moments was tried too, and a triplet if that won, if the gap was narrow or, in r²SCAN+rVV10, if one atom had filled and empty levels close together. A molecule with a small gap was tried at other total moments. Other methods began from r²SCAN+rVV10's moments, and on a slab kept an open shell's total. The lowest state is given, and that search can miss a lower one. The values in HSE06-D3(BJ), rev-vdW-DF2 and RPBE are such single points on r²SCAN+rVV10's structures, and not those methods' own minima or saddles. RPBE has no dispersion term, so can put a state that dispersion binds, as it does a large adsorbed molecule, far too high. Short launches in RPBE start each run, seed its spins, and print the charges of r²SCAN+rVV10's orbitals, which they then hold still. Their energies and forces, of which VASP can warn, aren't used.", "search": "Paths were searched with the potential PET-MAD (PET-MAD-S 1.6, learned from r²SCAN without spin), with D3(BJ) added. From 1 choice of reacting atoms it relaxed 100 poses with the bonds half made, tried to climb from 6 of them to saddles, and drove the bonds from 10 other starts, and found 10 paths, repeats included. One of the lowest paths was then tried in DFT. Each saddle has a negative curvature in DFT, and was followed down on both sides. A lower path, or another reaction altogether, may exist. Any barrier between the gas and the path's start wasn't searched for in DFT.", "zero_point_terms": "They are harmonic, from the vibrations of 10 atoms at and around the reacting bonds, with all the others held. Each is for r²SCAN+rVV10's own states, and needn't suit a method whose value is between others. DFT's are from central differences of 0.03 Å, which soften the turning of an X–H, so that a free H₂'s or HF's reads up to about 200i cm⁻¹. "}, "known_errors": ["This sort of step hasn't been checked against measurements. Where 17 of our saddles' energies from the gas were set against experiments, mostly for small molecules on silicon and metals, r²SCAN+rVV10 was off by 0.38 eV on average (70% of their mean size), and too low in 16. On the same structures the error was 0.30 eV (55%) in rev-vdW-DF2, 0.28 eV (51%) in RPBE. These checks, and any counts of repeated searches, are from calculations in our DFT code, another code. On our DFT code's structures for 81 cases, VASP's barriers and energies differed from that code's by a mean 0.016 eV in r²SCAN+rVV10 (1.4% of their mean size), by 0.009 eV or less in HSE06-D3(BJ) and RPBE (under 1%), and by 0.031 eV in rev-vdW-DF2 (3%). In the 38 quickest of 64 cases that were repeated whole, r²SCAN+rVV10's values differed by a median 0.013 eV (1%). But three of those searches ended with another path or site, and had values up to fourfold, or 1.5 eV, apart.", "In 94 random steps of this kind, a second search with two to four times the tries found a path more than 0.1 eV lower, or one with no barrier, in 6, where barriers averaged 1.0 eV. Six slower ones hadn't ended, and neither search can find a mechanism that wasn't among its routes.", "In our DFT code, a finer k-mesh moved barriers and reaction energies by under 0.01 eV on average (under 1%), and by 0.17 eV at most.", "Energies are electronic ones, extrapolated to no smearing, with no zero-point, thermal or entropy terms and no spin–orbit coupling. They hold for this slab and coverage, and the slab's size wasn't varied for this case."], "doubts": ["Some of these results are doubtful; see the notes after them."], "reacting_bonds": {"site_and_mechanism": "the molecule's H atom bonds to the surface group's Cl atom, and the rest of the molecule stays on the surface", "bonds_to_form": ["H76–Cl74"], "bonds_to_break": ["As75–H76"], "pairs_that_the_search_drew_together": ["As75–Al8"], "bonds_free_to_break_or_stay": ["Al8–Cl74"]}, "outcome": "One saddle was found on the path. The path's largest rise is from the adsorbed complex to the products apart.", "values": [{"quantity": "barrier", "definition": "The energy of the saddle less that of the adsorbed complex. The path itself starts 0.24 eV above the latter, and no barrier between those two was calculated.", "eV": {"r²SCAN+rVV10": 1.88, "HSE06-D3(BJ)": 1.89, "rev-vdW-DF2": 1.73, "RPBE": 1.68}, "agreement": "The slab's 3 methods with dispersion span 0.16 eV, or 9% of r²SCAN+rVV10's value.", "zero_point_term_to_add_eV": {"r²SCAN+rVV10": -0.04}}, {"quantity": "saddle's energy from the gas", "definition": "The energy of the saddle less that of the reactants apart. It's negative where the saddle lies below the gas's level.", "eV": {"r²SCAN+rVV10": 0.84, "HSE06-D3(BJ)": 0.65, "rev-vdW-DF2": 0.84, "RPBE": 1.3}, "agreement": "The slab's 3 methods with dispersion agree on the sign, and span 0.19 eV, or 23% of r²SCAN+rVV10's value. RPBE, without dispersion, has the same sign as r²SCAN+rVV10.", "zero_point_term_to_add_eV": {"r²SCAN+rVV10": 0.02}}, {"quantity": "reverse barrier", "definition": "The energy of the saddle less that of the path's end.", "eV": {"r²SCAN+rVV10": 0.08, "HSE06-D3(BJ)": 0.09, "rev-vdW-DF2": 0.07, "RPBE": 0.05}, "agreement": "The slab's 3 methods with dispersion span 0.02 eV.", "zero_point_term_to_add_eV": {"r²SCAN+rVV10": 0.01}}, {"quantity": "largest rise", "definition": "Each method's own largest rise from one state to a later one, between the reactants and the products, among the states that it calculated. In r²SCAN+rVV10 it's from the adsorbed complex to the products apart.", "eV": {"r²SCAN+rVV10": 2.37, "HSE06-D3(BJ)": 2.4, "rev-vdW-DF2": 2.14, "RPBE": 1.7}, "agreement": "The slab's 3 methods with dispersion span 0.26 eV, or 11% of r²SCAN+rVV10's value.", "zero_point_term_to_add_eV": {"r²SCAN+rVV10": -0.09}}, {"quantity": "adsorption energy", "definition": "The energy of the adsorbed complex less that of the reactants apart. It's negative where the gas binds, before it reacts. Only places near the reacting sites were searched.", "eV": {"r²SCAN+rVV10": -1.05, "HSE06-D3(BJ)": -1.24, "rev-vdW-DF2": -0.88, "RPBE": -0.38}, "agreement": "The slab's 3 methods with dispersion agree on the sign, and span 0.36 eV, or 34% of r²SCAN+rVV10's value. RPBE, without dispersion, has the same sign as r²SCAN+rVV10.", "zero_point_term_to_add_eV": {"r²SCAN+rVV10": 0.06}}, {"quantity": "reaction energy", "definition": "The energy of the products apart less that of the reactants apart. It's negative where the step releases energy. The surface after was relaxed from this path's end, and may not be in its lowest form.", "eV": {"r²SCAN+rVV10": 1.32, "HSE06-D3(BJ)": 1.16, "rev-vdW-DF2": 1.26, "RPBE": 1.32}, "agreement": "The slab's 3 methods with dispersion agree on the sign, and span 0.16 eV, or 12% of r²SCAN+rVV10's value. RPBE, without dispersion, has the same sign as r²SCAN+rVV10.", "zero_point_term_to_add_eV": {"r²SCAN+rVV10": -0.03}}, {"quantity": "reaction energy to the lowest product found", "definition": "The same equation's energy, to the lowest product of a separate search over sites and conformers, which a learned potential proposed and DFT relaxed. No path to that product was calculated. This case's series take this value. In it Al8 is bonded to As75, As5, As20 and As4; As75 is bonded to H77, H78 and Al8.", "eV": {"r²SCAN+rVV10": 0.99, "HSE06-D3(BJ)": 0.83, "rev-vdW-DF2": 0.94, "RPBE": 0.98}, "agreement": "The slab's 3 methods with dispersion agree on the sign, and span 0.16 eV, or 16% of r²SCAN+rVV10's value. RPBE, without dispersion, has the same sign as r²SCAN+rVV10."}, {"quantity": "reaction energy before anything leaves", "definition": "The energy of the path's end less that of the reactants apart.", "eV": {"r²SCAN+rVV10": 0.75, "HSE06-D3(BJ)": 0.56, "rev-vdW-DF2": 0.78, "RPBE": 1.24}, "agreement": "The slab's 3 methods with dispersion agree on the sign, and span 0.22 eV, or 29% of r²SCAN+rVV10's value. RPBE, without dispersion, has the same sign as r²SCAN+rVV10.", "zero_point_term_to_add_eV": {"r²SCAN+rVV10": 0.02}}, {"quantity": "desorption energy of what leaves", "definition": "The energy of the products apart less that of the path's end. It includes the surface's relaxation afterwards, and no barrier to it was searched for.", "eV": {"r²SCAN+rVV10": 0.57, "HSE06-D3(BJ)": 0.61, "rev-vdW-DF2": 0.48, "RPBE": 0.08}, "agreement": "The slab's 3 methods with dispersion agree on the sign, and span 0.13 eV, or 23% of r²SCAN+rVV10's value. RPBE, without dispersion, has the same sign as r²SCAN+rVV10.", "zero_point_term_to_add_eV": {"r²SCAN+rVV10": -0.04}}], "rate_constants": {"about": "log₁₀ of rates in s⁻¹ over one saddle at one site, by harmonic transition-state theory. Each takes its method's energies, and r²SCAN+rVV10's quantum vibrations of the atoms that the zero-point terms cover, with those under 50 cm⁻¹ raised to that. The spread is that of the methods with dispersion. It isn't the whole error, since tunnelling, other paths, anharmonic motion and the other atoms' entropy are left out. None is given where a barrier is too low for the theory, or from a molecule that the method binds by under 3kT. They haven't been checked against measurements, and aren't rates of growth or etching.", "tables": [{"of": "From the gas over the saddle. It's for a free site and an ideal gas at 1 Torr, and holds while adsorbed molecules mostly desorb again. None is given where they would mostly fill the site. The products lie above this saddle, so the whole step can be far slower.", "rates": [{"celsius": 400, "log10_per_second": {"r²SCAN+rVV10": -4.3, "HSE06-D3(BJ)": -2.9, "rev-vdW-DF2": -4.4, "RPBE": -7.8}, "spread_in_decades": 1.5}, {"celsius": 550, "log10_per_second": {"r²SCAN+rVV10": -3.0, "HSE06-D3(BJ)": -1.8, "rev-vdW-DF2": -3.0, "RPBE": -5.8}, "spread_in_decades": 1.2}, {"celsius": 700, "log10_per_second": {"r²SCAN+rVV10": -2.1, "HSE06-D3(BJ)": -1.1, "rev-vdW-DF2": -2.1, "RPBE": -4.5}, "spread_in_decades": 1.0}]}, {"of": "From the adsorbed complex over the saddle. The molecule can desorb instead, so this doesn't rank gases by how readily they react. The products lie above this saddle, so the whole step can be far slower.", "rates": [{"celsius": 400, "log10_per_second": {"r²SCAN+rVV10": -1.2, "HSE06-D3(BJ)": -1.2, "rev-vdW-DF2": 0.0, "RPBE": 0.4}, "spread_in_decades": 1.2}, {"celsius": 550, "log10_per_second": {"r²SCAN+rVV10": 1.4, "HSE06-D3(BJ)": 1.4, "rev-vdW-DF2": 2.4, "RPBE": 2.7}, "spread_in_decades": 1.0}, {"celsius": 700, "log10_per_second": {"r²SCAN+rVV10": 3.2, "HSE06-D3(BJ)": 3.1, "rev-vdW-DF2": 4.0, "RPBE": 4.2}, "spread_in_decades": 0.9}]}, {"of": "Backwards from the path's end over the saddle. The molecule can desorb instead, so this doesn't rank gases by how readily they react.", "rates": [{"celsius": 400, "log10_per_second": {"r²SCAN+rVV10": 11.0, "HSE06-D3(BJ)": 10.9, "rev-vdW-DF2": 11.1, "RPBE": null}, "spread_in_decades": 0.2}, {"celsius": 550, "log10_per_second": {"r²SCAN+rVV10": 11.1, "HSE06-D3(BJ)": 11.0, "rev-vdW-DF2": 11.2, "RPBE": null}, "spread_in_decades": 0.2}, {"celsius": 700, "log10_per_second": {"r²SCAN+rVV10": 11.2, "HSE06-D3(BJ)": 11.1, "rev-vdW-DF2": 11.2, "RPBE": null}, "spread_in_decades": 0.1}]}]}, "notes": ["HSE06-D3(BJ)'s exact exchange is on VASP's coarser grid (PRECFOCK = Fast). "], "states": {"about": "All of these are r²SCAN+rVV10's, unless a key names another method. An atom's number is its place in the cell, and a bonded neighbour is any atom within about 1.3 times the sum of the covalent radii, which at a saddle can be a mere contact. Energies count from the surface before the step, with any arriving gas far away. An imaginary wavenumber is from DFT's curvature along a direction that the optimiser's model gave, so its size is roughly a lower limit. Stiff vibrations are the harmonic ones above 1300 cm⁻¹, of the atoms around the reacting bonds alone. A slab's gap and edges are those of the whole thin slab at its k-points, surface states and underside included, so they aren't the material's own. Those points omit Γ, so they can overstate even the slab's gap, and serve only to compare states. Where a molecule has no bound empty level, its LUMO is a state of its box. The dipole is the whole cell's, and is positive where its positive end is on top. Bader's charges are from VASP's smooth valence density, in basins that critic2 found, and in tests lay up to 0.23 e from those of our DFT code (about 6% of Si's, and 10% of H's). ", "in_order": [{"state": "the surface before the step", "is": "a minimum", "lengths_Å": {"Al8–Cl74": 2.12}, "stiff_vibrations_per_cm": [2197], "bonded_neighbours_Å": {"Al8": "Cl74 2.12, As5 2.43, As20 2.46, As4 2.53", "Cl74": "Al8 2.12"}, "bader_charges_e": {"Al8": 2.12, "Cl74": -0.82}, "gap_eV": {"r²SCAN+rVV10": 1.91, "HSE06-D3(BJ)": 2.27}, "band_edges_from_the_vacuum_eV": {"r²SCAN+rVV10": {"highest_filled": -5.97, "lowest_empty": -4.06}, "HSE06-D3(BJ)": {"highest_filled": -6.17, "lowest_empty": -3.89}}, "dipole_e_Å": -0.09}, {"state": "the arriving gas", "is": "a molecule of AsH₃", "lengths_Å": {"As75–H76": 1.52}, "stiff_vibrations_per_cm": [2180, 2200, 2201], "bonded_neighbours_Å": {"As75": "H78 1.52, H77 1.52, H76 1.52", "H76": "As75 1.52"}, "bader_charges_e": {"As75": 0.73, "H76": -0.24}, "homo_lumo_gap_eV": {"r²SCAN+rVV10": 6.74, "HSE06-D3(BJ)": 6.83}}, {"state": "the adsorbed complex", "is": "a minimum off the path, the lowest that was found with the gas whole, which may lie at another site", "energy_eV": -1.05, "lengths_Å": {"As75–H76": 1.5, "As75–Al7": 2.56, "H76–As10": 2.79}, "stiff_vibrations_per_cm": [2184, 2212, 2260, 2273], "bonded_neighbours_Å": {"Al7": "As6 2.41, As19 2.43, As4 2.47, As75 2.56", "As10": "Al1 2.40, Al2 2.41, Al22 2.47", "As75": "H78 1.50, H76 1.50, H77 1.50, Al7 2.56", "H76": "As75 1.50"}, "bader_charges_e": {"Al7": 1.98, "As10": -1.83, "As75": 0.53, "H76": -0.15, "sum over the atoms from the gas": 0.01}, "gap_eV": {"r²SCAN+rVV10": 1.98, "HSE06-D3(BJ)": 2.34}, "dipole_e_Å": 0.35, "other_bonds_since_the_reactants": "Al7–As75 formed"}, {"state": "the path's start", "is": "a minimum", "energy_eV": -0.81, "lengths_Å": {"H76–Cl74": 4.63, "As75–H76": 1.51, "As75–Al8": 5.03, "Al8–Cl74": 2.13}, "other_bonds_since_the_reactants": "Al2–As75 formed"}, {"state": "the saddle", "is": "a saddle", "energy_eV": 0.84, "lengths_Å": {"H76–Cl74": 1.32, "As75–H76": 2.96, "As75–Al8": 4.36, "Al8–Cl74": 2.57}, "angles_deg": {"As75–H76–Cl74": 164, "Al8–Cl74–H76": 85}, "stiff_vibrations_per_cm": [2146, 2184, 2200, 2479], "bonded_neighbours_Å": {"Al8": "As5 2.39, As20 2.42, As4 2.48, Cl74 2.57", "Cl74": "H76 1.32, Al8 2.57", "As75": "H77 1.52, H78 1.52, Al2 2.52", "H76": "Cl74 1.32"}, "bader_charges_e": {"Al8": 1.98, "Cl74": -0.41, "As75": -0.16, "H76": 0.36}, "gap_eV": {"r²SCAN+rVV10": 1.9, "HSE06-D3(BJ)": 2.26}, "dipole_e_Å": 0.24, "other_bonds_since_the_reactants": "Al2–As75 formed"}, {"state": "the path's end", "is": "a minimum", "energy_eV": 0.75, "lengths_Å": {"H76–Cl74": 1.29, "As75–H76": 4.78, "As75–Al8": 4.8, "Al8–Cl74": 2.52}, "stiff_vibrations_per_cm": [2152, 2176, 2180, 2808], "bonded_neighbours_Å": {"Al8": "As20 2.39, As5 2.40, As4 2.47, Cl74 2.52", "Cl74": "H76 1.29, Al8 2.52", "As75": "H77 1.52, H78 1.52, Al2 2.47", "H76": "Cl74 1.29"}, "bader_charges_e": {"Al8": 2.0, "Cl74": -0.35, "As75": -0.17, "H76": 0.33}, "gap_eV": {"r²SCAN+rVV10": 1.81, "HSE06-D3(BJ)": 2.19}, "dipole_e_Å": 0.28, "other_bonds_since_the_reactants": "Al2–As75 formed"}, {"state": "the surface after the step", "is": "a minimum", "lengths_Å": {"As75–Al8": 4.79}, "stiff_vibrations_per_cm": [2159, 2163, 2182], "bonded_neighbours_Å": {"Al8": "As5 2.37, As20 2.38, As4 2.46", "As75": "H77 1.52, H78 1.52, Al2 2.46"}, "bader_charges_e": {"Al8": 1.89, "As75": -0.16}, "gap_eV": {"r²SCAN+rVV10": 1.68, "HSE06-D3(BJ)": 2.08}, "band_edges_from_the_vacuum_eV": {"r²SCAN+rVV10": {"highest_filled": -5.71, "lowest_empty": -4.02}, "HSE06-D3(BJ)": {"highest_filled": -5.94, "lowest_empty": -3.86}}, "dipole_e_Å": -0.04, "other_bonds_since_the_reactants": "Al2–As75 formed"}, {"state": "the leaving gas", "is": "a molecule of HCl", "lengths_Å": {"H76–Cl74": 1.28}, "stiff_vibrations_per_cm": [2976], "bonded_neighbours_Å": {"Cl74": "H76 1.28", "H76": "Cl74 1.28"}, "bader_charges_e": {"Cl74": -0.29, "H76": 0.29}, "homo_lumo_gap_eV": {"r²SCAN+rVV10": 7.8, "HSE06-D3(BJ)": 8.31}}]}, "structures": {"about": "Positions in Å of the reacting groups and the atoms that hold them, with the vacuum along +z. The slab is periodic in its plane, so two bonded atoms may be printed a cell apart. The minima and saddles are r²SCAN+rVV10's.", "the path's start": "Al2 4.03 -0.36 15.05; As4 2.02 4.28 15.13; As5 6.01 3.98 15.51; Al8 4.18 5.58 15.34; As20 4.01 6.99 13.33; Cl74 4.00 6.68 17.15; As75 4.27 0.94 17.28; H76 3.47 2.12 17.75; H77 5.64 1.43 17.67; H78 4.01 0.03 18.45", "the saddle": "Al2 4.01 -0.11 15.36; As4 1.95 4.24 15.06; As5 6.07 3.93 15.46; Al8 4.17 5.33 15.06; As20 4.01 7.04 13.35; Cl74 3.90 5.79 17.57; As75 3.96 1.56 17.24; H76 3.98 4.49 17.71; H77 5.33 1.20 17.80; H78 3.24 0.64 18.21", "the path's end": "Al2 4.01 -0.20 15.36; As4 1.98 4.28 15.12; As5 6.02 4.01 15.52; Al8 4.17 5.44 15.00; As20 4.01 7.06 13.24; Cl74 4.00 6.76 17.14; As75 3.79 1.27 17.33; H76 4.79 5.92 17.73; H77 5.28 1.33 17.62; H78 3.61 0.06 18.25"}, "notes_on_the_results": {"doubts": ["At the saddle none of the step's own bonds is clearly forming or breaking: each is either well beyond a bond's length or little changed by the unstable mode, in which H76 moves most. So it's either a very loose saddle or that of another motion on the way, such as a group's turning. Values that rest on it are this path's, and a better path may lie lower.", "In the adsorbed complex, from which the barrier counts, the gas is bonded to Al7 and not to the reacting site. By the saddle that hold has given way to Al2–As75, and the value includes that change."]}, "run_times": ["relaxations with the learned potential PET-MAD and D3(BJ) (74 atoms): 22 s on 8 vCPUs (Intel Xeon).", "search for the step's paths with the learned potential PET-MAD and D3(BJ), 2 runs (78 atoms): 731 to 1,529 s each on 16 vCPUs (AMD EPYC).", "r²SCAN+rVV10 relaxation in VASP, with the learned potential PET-MAD choosing the steps, 11 runs (74 to 78 atoms): 373 to 1,273 s each on 32 vCPUs (AMD EPYC, Intel Xeon).", "r²SCAN+rVV10 single point in VASP, after a rough start in RPBE, 14 runs (74 to 78 atoms): 733 to 1,563 s each on 32 vCPUs (AMD EPYC, Intel Xeon).", "r²SCAN+rVV10 relaxation of a molecule in VASP, with the learned potential PET-MAD choosing the steps, 2 runs (2 to 4 atoms): 72 to 108 s each on 8 vCPUs (AMD EPYC).", "r²SCAN+rVV10 single point of a molecule in VASP, after a rough start in RPBE, 2 runs (2 to 4 atoms): 106 to 115 s each on 8 vCPUs (AMD EPYC).", "r²SCAN+rVV10 search for saddles and their ends in VASP, with the learned potential PET-MAD choosing the steps (78 atoms): 4,791 s on 32 vCPUs (AMD EPYC).", "rev-vdW-DF2 single point of a molecule in VASP, after a rough start in RPBE, 2 runs (2 to 4 atoms): 32 to 38 s each on 8 vCPUs (AMD EPYC, Intel Xeon).", "RPBE single point of a molecule in VASP, after a rough start in RPBE, 2 runs (2 to 4 atoms): 15 s each on 8 vCPUs (AMD EPYC, Intel Xeon).", "HSE06-D3(BJ) single point of a molecule in VASP, after a rough start in RPBE, 2 runs (2 to 4 atoms): 21 to 23 s each on 8 vCPUs (AMD EPYC, Intel Xeon).", "rev-vdW-DF2 single point in VASP, after a rough start in RPBE, 6 runs (74 to 78 atoms): 419 to 786 s each on 32 vCPUs (AMD EPYC, Intel Xeon).", "RPBE single point in VASP, after a rough start in RPBE, 6 runs (74 to 78 atoms): 339 to 1,458 s each on 32 vCPUs (AMD EPYC, Intel Xeon).", "HSE06-D3(BJ) single point in VASP, after a rough start in RPBE, 6 runs (74 to 78 atoms): 2,539 to 7,693 s each on 32 vCPUs (AMD EPYC, Intel Xeon).", "r²SCAN+rVV10 force constants by finite differences in VASP, 5 runs (74 to 78 atoms): 3,537 to 8,657 s each on 32 vCPUs (AMD EPYC).", "r²SCAN+rVV10 force constants by finite differences in VASP, 2 runs (2 to 4 atoms): 337 to 520 s each on 8 vCPUs (Intel Xeon).", "search for the lowest product with the learned potential PET-MAD and D3(BJ), 2 runs (78 atoms): 155 to 233 s each on 16 vCPUs (AMD EPYC, Intel Xeon)."]}